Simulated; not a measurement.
{"formula": "Sr5PbSe6", "space_group": "C2/m", "property": "band gap", "method": {"name": "HSE06, without phonons or spin–orbit coupling, but for the values that name the coupling", "program": "dft", "known_error": "In our tests on 150 semiconductors to which it gave 1 to 4 eV, HSE06 missed the measured gap by 0.3 eV on average, and was up to about 1 eV too narrow in ionic ones."}, "notes": ["The change that spin–orbit coupling makes to the gap is from HSE06 made self-consistent with it.", "Coordinates of k are in the reciprocal axes of the conventional cell."], "values": {"band_gap_eV": 3.22, "gap_type": "indirect", "valence_top_at": "zone-boundary point k = (0, 0, 0.5)", "conduction_bottom_at": "zone-boundary point k = (0, 1, 0)", "least_direct_gap_eV": 3.5, "least_direct_gap_at": "zone-boundary point k = (0, 1, 0)", "band_gap_with_spin_orbit_eV": 3.18, "least_direct_gap_with_spin_orbit_eV": 3.29}, "structure": {"cell": {"a": 7.63, "b": 13.215, "c": 7.628, "beta": 109.47}, "sites": [["Sr", "2a", 0, 0, 0], ["Sr", "4g", 0, 0.3346, 0], ["Sr", "4h", 0, 0.167, 0.5], ["Pb", "2d", 0, 0.5, 0.5], ["Se", "4i", 0.2497, 0, 0.7497], ["Se", "8j", 0.2499, 0.1667, 0.2498]], "relaxed_in": "r²SCAN+rVV10", "starting_structure": "a calculated one from the Alexandria database"}, "ground_state": {"method": "r²SCAN+rVV10", "program": "dft", "energy_above_hull_meV_per_atom": 6, "band_gap_eV": 2.82, "band_gap_with_spin_orbit_eV": 2.79, "magnetic_order": "none"}, "run_times": {"this_property": ["HSE06 single point with band energies, 2 runs (12 atoms): 32 s (18 k-points, bands at 2 k-points) and 49 s (3×3×3 k-mesh, bands at 7 k-points) on 16 vCPUs (Intel Xeon).", "HSE06+SOC single point with band energies (12 atoms, 18 k-points, bands at 2 k-points): 3.2 min on 32 vCPUs (Intel Xeon).", "Together these used 2.0 vCPU-hours."]}}